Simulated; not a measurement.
{"series": "XPS lines: Impurities in place of the oxide's cation at interface 1, in a stack of amorphous SiO₂ between TiN(001) electrodes with 1.7 more O per nm², by the element", "what_changes": "the element. The atom with the hole differs too, as each member says", "about": "These values are gathered from the members' own records, and the series may have further members that aren't given here. A pair of members is compared in the methods that have both. The methods disagree on it if two put it in opposite orders, each by more than any stated margin, and it's otherwise too close to tell if one is within that margin. Signs are counted likewise. A percentage is null where the mean size is within the margin. Agreement between methods doesn't show that they're right.", "quantities": [{"quantity": "the change that the defect makes in an atom's N 1s binding energy, in eV", "methods_and_checks": ["XPS binding energies by ΔSCF in VASP 6.6.1, with plane waves to 420 eV and PAW potentials, in the meta-GGA r²SCAN, the meta-GGA LAK and the GGA PBEsol, each self-consistent. A binding energy is the total energy with one core electron taken from one atom, less the ground state's, with the atoms held. The valence electrons relax about the hole. The hole is spherical and has no spin, and the other core electrons are frozen, so there are no multiplets, spin–orbit splittings, satellites or widths. The structures were relaxed beforehand in our DFT code's r²SCAN. The runs have the one k-point (¼, ¼, 0), 0.2 eV of Gaussian smearing and no spin. The electron goes to the Fermi level, so the cell stays neutral. The hole's periodic images are removed by this study's own model of a Gaussian charge between grounded plates, with the oxide's calculated optical permittivity. The metal's electrons screen the hole, partly on its own atom, whose gain is counted in the bands within about 1 eV of the Fermi level. Holes are made only in the metal and within about 5.5 Å of it, since in so small a cell a further one and its images can pull the oxide's conduction band down to the Fermi level. The defect has the lowest form that a search found near its site, from starts that were built by rule or proposed by learned potentials. It's named as it was built, and its bonds show what it became. Only a few of the added and near atoms have a hole. Most near ones were picked for a bond to an added atom or for the largest change of their potential in our DFT code, so they aren't typical. The Fermi level sets its charge. Its own images are removed by that model too, with the static permittivity and a charge that is fitted to the far atoms' levels. Each binding energy is calculated as a difference from the same line in a gas, and put on an absolute scale by the measured N 1s at 405.56 eV in NH₃ (as given in Huang, J. Chem. Theory Comput., 20, 7990, 2024). A shift uses no measured value. Against measurements, this study's HSE06 values (r²SCAN's at metals) were off on average by 0.32 eV (28.4%) in 55 shifts of atoms at interfaces or defects (with the right sign in 50 of the 51 of 0.3 eV or more), 0.33 eV (12.1%) in 16 shifts between layers (with the right sign in 16 of the 16 of 0.3 eV or more) and 0.42 eV (42% of a typical shift of 1 eV) in 38 lines counted from another element's or from a metal's Fermi level. Our marks are 25% with nine right signs in ten for each of the first two groups, and 0.5 eV for the third. By those, the first misses. Without GeO₂'s values, whose miss led us to change Ge's PAW file, the first group was 0.29 eV (26.6%) off, and the first misses. 49 more measured values have no calculated one. A measured peak's assignment to a bonding is itself often inferred, and some were measured on another shell, as Ga's and Ge's 3d. As a test of the frozen core, HSE06's shifts between gas molecules were set against all-electron ΔSCF in PySCF: N 1s was, on average over 5 shifts, 0.07 eV (2%) off. Each value is one atom's, in one small model, and atoms of one bonding differ by a few tenths of an eV in a glass. The core is frozen but for the hole."], "members": [{"member": "La in place of Si (built at Si259), 2.9 Å into the amorphous SiO₂ from the electrode's outer plane at interface 1: N112, 3.7 Å from the defect's centre, with bonds to five Ti", "note": "With the defect, La267 lies 2.6 Å from the site of Si259, on which it was put.", "r²SCAN": -0.69, "LAK": -0.76, "PBEsol": -0.61}, {"member": "Ti in place of Si (built at Si259), 2.1 Å into the amorphous SiO₂ from the electrode's outer plane at interface 1: N112, bonded to the added Ti, with bonds to six Ti", "r²SCAN": 0.04, "LAK": -0.01, "PBEsol": 0.09}], "agreement": {"margin": 0.1, "all methods": {"on_each_member's_sign": {"agree": 1, "disagree": 0, "too_close_to_tell": 1}, "on_each_pair's_order": {"agree": 1, "disagree": 0}}, "LAK against r²SCAN": {"on_each_member's_sign": {"agree": 1, "disagree": 0, "too_close_to_tell": 1}, "on_each_pair's_order": {"agree": 1, "disagree": 0}, "mean_difference": -0.06, "mean_absolute_difference_as_percent_of_the_mean_size": 16.4, "mean_absolute_difference_in_changes_between_members_as_percent_of_their_mean_size": 2.7}, "PBEsol against r²SCAN": {"on_each_member's_sign": {"agree": 1, "disagree": 0, "too_close_to_tell": 1}, "on_each_pair's_order": {"agree": 1, "disagree": 0}, "mean_difference": 0.065, "mean_absolute_difference_as_percent_of_the_mean_size": 17.8, "mean_absolute_difference_in_changes_between_members_as_percent_of_their_mean_size": 4.1}}}, {"quantity": "the change that the defect makes in an atom's O 1s binding energy, in eV", "methods_and_checks": ["XPS binding energies by ΔSCF in VASP 6.6.1, with plane waves to 420 eV and PAW potentials, in the meta-GGA r²SCAN, the meta-GGA LAK and the GGA PBEsol, each self-consistent. A binding energy is the total energy with one core electron taken from one atom, less the ground state's, with the atoms held. The valence electrons relax about the hole. The hole is spherical and has no spin, and the other core electrons are frozen, so there are no multiplets, spin–orbit splittings, satellites or widths. The structures were relaxed beforehand in our DFT code's r²SCAN. The runs have the one k-point (¼, ¼, 0), 0.2 eV of Gaussian smearing and no spin. The electron goes to the Fermi level, so the cell stays neutral. The hole's periodic images are removed by this study's own model of a Gaussian charge between grounded plates, with the oxide's calculated optical permittivity. The metal's electrons screen the hole, partly on its own atom, whose gain is counted in the bands within about 1 eV of the Fermi level. Holes are made only in the metal and within about 5.5 Å of it, since in so small a cell a further one and its images can pull the oxide's conduction band down to the Fermi level. The defect has the lowest form that a search found near its site, from starts that were built by rule or proposed by learned potentials. It's named as it was built, and its bonds show what it became. Only a few of the added and near atoms have a hole. Most near ones were picked for a bond to an added atom or for the largest change of their potential in our DFT code, so they aren't typical. The Fermi level sets its charge. Its own images are removed by that model too, with the static permittivity and a charge that is fitted to the far atoms' levels. Each binding energy is calculated as a difference from the same line in a gas, and put on an absolute scale by the measured O 1s at 539.9 eV in H₂O (as given in Huang, J. Chem. Theory Comput., 20, 7990, 2024). A shift uses no measured value. Against measurements, this study's HSE06 values (r²SCAN's at metals) were off on average by 0.32 eV (28.4%) in 55 shifts of atoms at interfaces or defects (with the right sign in 50 of the 51 of 0.3 eV or more), 0.33 eV (12.1%) in 16 shifts between layers (with the right sign in 16 of the 16 of 0.3 eV or more) and 0.42 eV (42% of a typical shift of 1 eV) in 38 lines counted from another element's or from a metal's Fermi level. Our marks are 25% with nine right signs in ten for each of the first two groups, and 0.5 eV for the third. By those, the first misses. Without GeO₂'s values, whose miss led us to change Ge's PAW file, the first group was 0.29 eV (26.6%) off, and the first misses. 49 more measured values have no calculated one. A measured peak's assignment to a bonding is itself often inferred, and some were measured on another shell, as Ga's and Ge's 3d. Of the shifts in the first two groups, O's 12 were 0.50 eV (32.1%) off. As a test of the frozen core, HSE06's shifts between gas molecules were set against all-electron ΔSCF in PySCF: O 1s was, on average over 15 shifts, 0.02 eV (1%) off. Each value is one atom's, in one small model, and atoms of one bonding differ by a few tenths of an eV in a glass. The core is frozen but for the hole."], "members": [{"member": "La in place of Si (built at Si259), 2.9 Å into the amorphous SiO₂ from the electrode's outer plane at interface 1: O142, bonded to the added La, with bonds to one La and one Si", "note": "With the defect, La267 lies 2.6 Å from the site of Si259, on which it was put.", "r²SCAN": -2.07, "LAK": -2.13, "PBEsol": -1.89}, {"member": "La in place of Si (built at Si259), 2.9 Å into the amorphous SiO₂ from the electrode's outer plane at interface 1: O241, 4.2 Å from the defect's centre, with bonds to one Si and one Ti", "note": "With the defect, La267 lies 2.6 Å from the site of Si259, on which it was put.", "r²SCAN": -2.7, "LAK": -2.74, "PBEsol": -2.56}, {"member": "Ti in place of Si (built at Si259), 2.1 Å into the amorphous SiO₂ from the electrode's outer plane at interface 1: O142, bonded to the added Ti, with bonds to one Si and one Ti", "r²SCAN": -2.17, "LAK": -2.2, "PBEsol": -2.0}], "agreement": {"margin": 0.1, "all methods": {"on_each_member's_sign": {"agree": 3, "disagree": 0}, "on_each_pair's_order": {"agree": 2, "disagree": 0, "too_close_to_tell": 1}}, "LAK against r²SCAN": {"on_each_member's_sign": {"agree": 3, "disagree": 0}, "on_each_pair's_order": {"agree": 2, "disagree": 0, "too_close_to_tell": 1}, "mean_difference": -0.0433, "mean_absolute_difference_as_percent_of_the_mean_size": 1.9, "mean_absolute_difference_in_changes_between_members_as_percent_of_their_mean_size": 4.8}, "PBEsol against r²SCAN": {"on_each_member's_sign": {"agree": 3, "disagree": 0}, "on_each_pair's_order": {"agree": 2, "disagree": 0, "too_close_to_tell": 1}, "mean_difference": 0.163, "mean_absolute_difference_as_percent_of_the_mean_size": 7.1, "mean_absolute_difference_in_changes_between_members_as_percent_of_their_mean_size": 6.3}}}]}